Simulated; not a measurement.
{"formula": "Lu5GaS9", "space_group": "P-1", "property": "point defect", "of": {"defect": "Ga vacancy"}, "method": {"name": "HSE06 supercell at one k-point, with the atoms held where r²SCAN left them after a search in PBEsol, and corrected for its size", "program": "VASP 6.6.1, with our DFT code for the band gap and the permittivities, and pydefect 0.10.1 for the correction"}, "notes": ["Charges from +3 to −3 were calculated, in a supercell of 60 atoms whose images lie 11.4 Å apart. There, at one mean-value k-point, away from Γ, VASP relaxed 55 defect structures with PBEsol, and then, with r²SCAN, the best at each charge that the defect held. A relaxation stops, often at its first step in the second functional, once it is predicted to gain under 4 meV more in the first or 8 meV in the second, and that gain is counted. One that runs out of steps may have up to 50 meV left. The size correction (after Kumagai and Oba) uses a static permittivity of 12.2 to 13.5 by axis.", "At a charge of −1 or above, the vacancy's holes can bond the anions around it in many ways. So further starting structures brought those anions together, or moved one towards the empty site. The most promising new structures, if any, were also relaxed in r²SCAN, and count where it finds them clearly lower. A still lower one isn't ruled out.", "Only the nearest neighbours are listed, so longer bonds may be left out.", "The remaining notes are on the crystal's structure and ground state.", "The gap in r²SCAN is typically 20 to 30% too narrow, by our tests."], "caution": "Some of these results are doubtful; see the notes after them.", "values": {"host_band_gap_eV": 2.76, "stable_charges": [3, 2, 1, -1, -3], "transition_levels": [{"charges": "+3/+2", "above_valence_band_eV": 0.34, "below_conduction_band_eV": 2.42}, {"charges": "+2/+1", "above_valence_band_eV": 0.41, "below_conduction_band_eV": 2.35}, {"charges": "+1/-1", "above_valence_band_eV": 1.35, "below_conduction_band_eV": 1.41}, {"charges": "-1/-3", "above_valence_band_eV": 1.96, "below_conduction_band_eV": 0.8}]}, "structure": {"cell": {"a": 7.745, "b": 10.045, "c": 10.147, "alpha": 106.29, "beta": 100.27, "gamma": 101.86}, "sites": [["Lu", "2i", 0.0358, 0.1891, 0.4565], ["Lu", "2i", 0.1375, 0.8537, 0.2227], ["Lu", "2i", 0.2486, 0.4896, 0.0101], ["Lu", "2i", 0.3097, 0.8218, 0.8782], ["Lu", "2i", 0.361, 0.1575, 0.7668], ["Ga", "2i", 0.3772, 0.5978, 0.4747], ["S", "2i", 0.0484, 0.6678, 0.9572], ["S", "2i", 0.0869, 0.9819, 0.8147], ["S", "2i", 0.1396, 0.3217, 0.7359], ["S", "2i", 0.1884, 0.6634, 0.6097], ["S", "2i", 0.2324, 0.0038, 0.4942], ["S", "2i", 0.3258, 0.3508, 0.3996], ["S", "2i", 0.3493, 0.6766, 0.2794], ["S", "2i", 0.418, 0.9923, 0.1545], ["S", "2i", 0.4801, 0.3338, 0.0393]], "relaxed_in": "r²SCAN", "starting_structure": "a measured one from the Crystallography Open Database"}, "ground_state": {"method": "r²SCAN", "program": "our DFT code", "energy_above_hull_meV_per_atom": 0, "magnetic_order": "none"}, "notes_on_the_results": {"notes": ["VASP then ran HSE06 on seven of the defect's structures and on the perfect cell, with the atoms held. Those are the states that were stable in r²SCAN or might become so, and the hybrid hasn't tested any other charge. The valence-band top is the perfect cell's highest level, moved by r²SCAN's step from its k-point to the true top, and the gap of 2.8 eV is HSE06's by our DFT code.", "As the Fermi level rises through the gap, the defect's charge goes from +3 to +2, then +1, then −1, then −3. (+3/+2) lies 0.34 eV above the valence-band top and 2.42 eV below the conduction-band bottom. (+2/+1) lies 0.41 eV above the valence-band top and 2.35 eV below the conduction-band bottom. (+1/−1) lies 1.35 eV above the valence-band top and 1.41 eV below the conduction-band bottom. It takes more than one electron at once (negative U), and there the charge 0 lies 0.22 eV higher. (−1/−3) lies 1.96 eV above the valence-band top and 0.80 eV below the conduction-band bottom. It takes more than one electron at once (negative U), and there the charge −2 lies 0.37 eV higher.", "Counting from the valence-band top, the study from r²SCAN's energies, in the same gap, has (+3/+2) at 0.09 eV; (+2/+1) at 0.51 eV; (+1/−1) at 1.26 eV; (−1/−3) at 1.77 eV.", "At a charge of −3, its 4 nearest S (at first 2.25 to 2.32 Å away) move about 0.2 Å outwards. At a charge of −1, one S atom nearby moves 3.2 Å, into the empty site, and then has 1 S at 2.07 Å. At a charge of +1, one S atom nearby moves 2.1 Å, into the empty site, and then has 2 S at 2.04 to 2.12 Å. At a charge of +2, with one unpaired electron and 68% of the atoms' spin on two S, one S atom nearby moves 2.2 Å, into the empty site, and then has 2 S at 2.01 to 2.12 Å. At a charge of +3, one S atom nearby moves 2.3 Å, into the empty site, and then has 2 S at 1.98 to 2.14 Å, while one other S atom moves 1.9 Å, and 4 atoms have between them formed 3 S–S bonds of 1.98 to 2.14 Å.", "The charge +2 is stable by only 0.03 eV, which is within this method's error, so it may not be stable at all. HSE06 often makes so wide a gap too narrow, by a few tenths of an eV or, in the widest, by over 2 eV, so levels may lie further from one edge or both than is given, and one just inside the true gap may be missed."], "on_the_method": {"known_error": "This sort of defect wasn't checked systematically, but donors' levels deeper than 0.1 eV were 0.3 eV from measured ones on average, and anion vacancies' 0.5 eV."}}, "run_times": {"this_property": ["Our DFT code, r²SCAN single point (30 atoms, 12 k-points): 46 s on 4 vCPUs (Intel Xeon).", "Our DFT code, HSE06 single point (30 atoms, 12 k-points): 3.4 min on 32 vCPUs (Intel Xeon).", "Our DFT code, r²SCAN single point with band energies (30 atoms, 36 k-points, bands at 4 k-points): 12 s on 16 vCPUs (AMD EPYC).", "Our DFT code, r²SCAN DFPT Γ-point phonons, permittivity and Born charges with their ground state (30 atoms, 36 k-points, further k-points of its own for the field's response): 5.4 min on 16 vCPUs (AMD EPYC).", "pydefect, finite-size charge corrections, 63 runs: 1 to 3 s each on 4 vCPUs, summing to 2.5 min.", "Its runs, timed or not, include those on the perfect crystal, and the semilocal search for the defect's structures."]}}